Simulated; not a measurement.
{"formula": "La2Te4SeS", "space_group": "Amm2", "property": "one free layer's structure and bands, and the energy to peel it off the crystal", "method": {"name": "r²SCAN+rVV10", "program": "dft", "known_error": "In our tests its exfoliation energies lay within the wide scatter of measurements for three crystals and 35% under the one measurement for a fourth, and of gapless layers only graphene has been compared, whose work function it put 0.3 eV too low."}, "notes": ["The layer's values leave out spin–orbit coupling.", "The shortest contact between the crystal's layers is Te–Te.", "The layer was relaxed with about 14 Å of vacuum between its images, keeping its symmetry, and wasn't tested for distortions or unstable vibrations. Its cell is converged to about 0.3% by its stress, with any steps made between relaxations in fixed cells.", "The space group and the ground state are the bulk crystal's, as are the sizes of the errors in the later notes, though their warnings about the method hold for the layer too."], "structure": {"free_layer": {"layer_group_in_its_standard_setting": "pmm2", "cell": {"a": 4.246, "b": 4.338, "gamma": 90.0}, "columns": ["element", "x", "y", "height_Å"], "atoms": [["La", 0.0, 0.0, -1.804], ["La", 0.5, 0.5, 1.772], ["Te", 0.5, 0.0, -4.489], ["Te", 0.0, 0.5, -4.481], ["Te", 0.5, 0.0, 4.482], ["Te", 0.0, 0.5, 4.489], ["Se", 0.0, 0.0, 1.176], ["S", 0.5, 0.5, -1.165]], "relaxed_in": "r²SCAN+rVV10"}, "bulk_crystal": {"cell": {"a": 4.322, "b": 4.261, "c": 25.44}, "sites": [["La", "2a", 0, 0, 0], ["La", "2b", 0.5, 0, 0.3594], ["Te", "2a", 0, 0, 0.2528], ["Te", "2a", 0, 0, 0.6054], ["Te", "2b", 0.5, 0, 0.1054], ["Te", "2b", 0.5, 0, 0.7529], ["Se", "2a", 0, 0, 0.8829], ["S", "2b", 0.5, 0, 0.4749]], "relaxed_in": "r²SCAN+rVV10", "starting_structure": "a calculated one from the Open Quantum Materials Database"}}, "values": {"exfoliation_energy_meV_per_Å2": 23.8, "exfoliation_energy_meV_per_atom": 55, "layer_band_gap_eV": 0.0, "layer_states_at_fermi_level_per_eV_per_atom": 0.16, "layer_work_function_eV": 4.94, "layer_magnetic_order": "none", "layer_thickness_between_outermost_nuclei_Å": 8.98, "layer_strain_when_freed_percent": {"least": -0.4, "greatest": 0.4}, "layer_spacing_in_the_crystal_Å": 12.72, "shortest_contact_between_layers_Å": 4.31}, "ground_state": {"method": "r²SCAN+rVV10", "program": "dft", "energy_above_hull_meV_per_atom": 5, "magnetic_order": "none"}, "run_times": {"this_property": ["r²SCAN+rVV10 single point, 7 runs (8 atoms): from 24 s (169 k-points, spin-polarised, cell with vacuum) to 72 s (1,014 k-points) on 16 vCPUs (AMD EPYC), summing to 5.4 min.", "r²SCAN+rVV10 single point, 2 runs (8 atoms, 169 k-points, cell with vacuum): 30 to 33 s each on 4 vCPUs (AMD EPYC).", "r²SCAN+rVV10 relaxation in a fixed cell, 4 runs (8 atoms, 169 k-points, cell with vacuum): from 14 s (3 steps) to 21 s (4 steps) on 16 vCPUs (AMD EPYC), summing to 66 s.", "r²SCAN+rVV10 single point with band energies (8 atoms, 169 k-points, bands at 129 k-points, cell with vacuum): 27 s on 16 vCPUs (AMD EPYC).", "Together these used 1.9 vCPU-hours."]}}